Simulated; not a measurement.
{"formula": "Gd2Cu2O2TeS", "space_group": "P4mm", "property": "effective masses", "method": {"name": "r²SCAN without spin–orbit coupling or phonons, as the bare bands' conductivity masses, averaged over each edge's carriers at 300 K", "program": "The DFT code and BoltzTraP2 26.3.1", "known_error": "We have no test on magnets, whose masses depend strongly on the functional."}, "notes": ["A carrier's mass is the harmonic mean over directions.", "The distance to the next band is the least at one k-point, among the states within 0.1 eV of the edge.", "A density-of-states mass is that of one band with both spins which would hold as many carriers.", "Spin–orbit coupling on its heavy atoms can change the masses markedly.", "The moments are held in their order, which a real crystal may have lost at 300 K. Another order, even of nearly the same energy, can halve or double a heavy mass.", "The remaining notes are on the crystal's structure and ground state.", "The gap in r²SCAN is typically 20 to 30% too narrow, by our tests.", "With spin–orbit coupling a gap in r²SCAN is usually too narrow, so it needn't be nearer the real one than the gap without.", "r²SCAN can choose the wrong magnetic order, or give one to a crystal that really has none."], "caution": "The crystal's structure or ground state is in some doubt; see the notes after the results.", "structure": {"cell": {"a": 3.935, "c": 8.887}, "sites": [["Gd", "1a", 0, 0, 0], ["Gd", "1b", 0.5, 0.5, 0.257], ["Cu", "2c", 0.5, 0, 0.6767], ["O", "2c", 0.5, 0, 0.1288], ["Te", "1a", 0, 0, 0.4706], ["S", "1b", 0.5, 0.5, 0.8233]], "relaxed_in": "r²SCAN", "starting_structure": "a calculated one from the Open Quantum Materials Database"}, "values": {"electron_mass_mₑ": 0.48, "electron_masses_by_direction_mₑ": {"in the ab plane": 0.41, "along c": 0.74}, "electron_density_of_states_mass_mₑ": 0.3, "effective_density_of_conduction_states_at_300_K_per_cm3": 4.1e+18, "conduction_bottom_at": "Γ", "distance_to_the_next_conduction_band_of_its_spin_eV": 0.41, "distance_to_the_conduction_bottom_of_the_other_spin_eV": 0.25, "hole_mass_mₑ": 0.62, "hole_masses_by_direction_mₑ": {"in the ab plane": 0.44, "along c": 3.4}, "hole_density_of_states_mass_mₑ": 2.4, "effective_density_of_valence_states_at_300_K_per_cm3": 9.3e+19, "valence_top_at": "Γ", "distance_to_the_next_valence_band_of_its_spin_eV": 0.0, "distance_to_the_valence_top_of_the_other_spin_eV": 0.01}, "ground_state": {"method": "r²SCAN", "program": "dft", "energy_above_hull_meV_per_atom": 76, "magnetic_order": "ferrimagnetic", "kind_of_order_is_decided_in_this_method": false}, "notes_on_the_results": {"notes": ["Two bands of one spin meet at the valence top, to within 5 meV.", "The remaining notes are on the crystal's structure and ground state.", "The magnetic order is undecided, since the lowest states are too close to rank with confidence. Its opposed Gd moments are equal, as in an antiferromagnet, and it counts as ferrimagnetic only because no symmetry relates their sites."]}, "run_times": {"this_property": ["r²SCAN single point with band energies, 2 runs (8 atoms, 392 k-points, spin-polarised): 36 s (bands at 1 k-point) and 52 s (bands at 50 k-points) on 4 vCPUs (Intel Xeon).", "r²SCAN single point with band energies, 5 runs (8 atoms, 392 k-points, spin-polarised): from 26 s (bands at 147 k-points) to 37 s (bands at 247 k-points) on 16 vCPUs (Intel Xeon), summing to 2.5 min.", "BoltzTraP2, band interpolation and Boltzmann transport (8 atoms, 7 bands, 668 irreducible k-points): 23 s on 4 vCPUs (Intel Xeon).", "Together these used 47 vCPU-minutes."]}}